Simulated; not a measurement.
{"formula": "ZrS3", "space_group": "P2_1/m", "property": "relaxed structure and ground state", "method": {"name": "revPBE+D3", "program": "dft", "in_general": "The crystal is relaxed with density functional theory in a plane-wave PAW code, using revPBE+D3, with spin. That is revPBE, a GGA functional, with the D3(BJ) correction for dispersion forces. DFT starts from a learned potential's guess (PET-MAD or PET-OMat) where that lies near the starting structure, and from the starting structure too where the guess goes far. A few collinear magnetic orders are tried wherever a moment survives, and the relaxation keeps the starting symmetry unless such an order lowers it. All this is at 0 K, for perfectly ordered crystals, without zero-point energy, spin–orbit coupling or a Hubbard U."}, "values": {"volume_Å3_per_atom": 19.56, "density_g_per_cm3": 3.98, "formation_energy_eV_per_atom": -1.335, "band_gap_eV": 1.02, "least_direct_gap_eV": 1.13, "magnetic_order": "none"}, "structure": {"cell": {"a": 5.044, "b": 3.588, "c": 8.716, "beta": 97.14}, "sites": [["Zr", "2e", 0.2161, 0.25, 0.3406], ["S", "2e", 0.0354, 0.25, 0.8349], ["S", "2e", 0.6238, 0.25, 0.844], ["S", "2e", 0.7371, 0.25, 0.4425]], "relaxed_in": "revPBE+D3", "starting_structure": "a calculated one from the Materials Project", "before_relaxation": {"space_group": "P2_1/m", "cell": {"a": 5.178, "b": 3.652, "c": 9.198, "beta": 97.42}, "sites": [["Zr", "2e", 0.2152, 0.25, 0.3482], ["S", "2e", 0.0234, 0.25, 0.8238], ["S", "2e", 0.6257, 0.25, 0.8241], ["S", "2e", 0.7379, 0.25, 0.4472]]}}, "notes_on_the_results": {"notes": ["Relaxed ZrS₃: space group P2_1/m, 8 atoms in the primitive cell, 19.56 Å³ per atom, 3.98 g/cm³", "Neighbours: Zr has 8 S at 2.59 to 2.68 Å. S1 has 1 S at 2.09 Å and 2 Zr at 2.59 Å. S2 has 1 S at 2.09 Å and 2 Zr at 2.60 Å. S3 has 4 Zr (2 at 2.60, 1 at 2.67 and 1 at 2.68 Å). The shortest Zr–Zr distance is 3.59 Å.", "The strongest bonds, judged by their lengths, form layers, and the shortest contact between those is S–S at 3.45 Å.", "Formation energy: −1.335 eV per atom, from hcp Zr (space group P6_3/mmc) and orthorhombic S₈ (space group Fddd).", "Magnetism: no moments survive from a start with parallel spins.", "Band gap (revPBE+D3): 1.02 eV, indirect, from a point near k = (0.2, 0, −0.06) to the zone-boundary point k = (0, 0, 0.5). The least direct gap is 1.13 eV, at a point near k = (0.1, 0, 0). Here k is in the reciprocal axes of the conventional cell."]}, "run_times": {"this_calculation": ["revPBE+D3 single point (8 atoms, 60 k-points, spin-polarised): 6 s on 4 vCPUs (AMD EPYC).", "revPBE+D3 relaxation, 2 runs (8 atoms): 6 s (72 k-points, 3 steps) and 12 s (60 k-points, 8 steps) on 4 vCPUs (AMD EPYC).", "revPBE+D3 relaxation (8 atoms, 252 k-points, 4 steps): 4 s on 16 vCPUs (AMD EPYC).", "revPBE+D3 single point with band energies, 3 runs (8 atoms, 72 k-points): from 5 s (bands at 58 k-points) to 10 s (bands at 126 k-points) on 4 vCPUs (AMD EPYC), summing to 20 s.", "s-dftd3, D3 dispersion energies at several volumes (8 atoms): 1 s on 4 vCPUs (AMD EPYC).", "Together these used 4.1 vCPU-minutes."]}}